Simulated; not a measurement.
{"formula": "K2UTiO6", "space_group": "Fm-3m", "property": "Bader charges", "method": {"name": "r²SCAN, with Bader's analysis of the density", "program": "our DFT code", "known_error": "In our tests on over 100 crystals, our DFT code's and VASP's mean charges of an element differed by 0.01 e in the median, and by about 0.3 e at most, in perchlorates, where our DFT code's match a calculation with all the electrons."}, "notes": ["A Bader charge is not an oxidation state: in a salt it's usually smaller, and in an alloy it also counts how the atoms share the space.", "Our own script averages the atoms' charges, and gives any maximum of the density on a bond between two like atoms of a non-metal or metalloid to those atoms.", "The values leave out spin–orbit coupling.", "The remaining notes are on the crystal's structure and ground state.", "Where empty 5f levels set the gap, that in r²SCAN can be far narrower than a hybrid functional's, and we haven't tested it against measurement.", "With spin–orbit coupling a gap in r²SCAN is usually too narrow, so it needn't be nearer the real one than the gap without."], "structure": {"cell": {"a": 8.13}, "sites": [["K", "8c", 0.25, 0.25, 0.25], ["U", "4a", 0, 0, 0], ["Ti", "4b", 0.5, 0.5, 0.5], ["O", "24e", 0.2566, 0, 0]], "relaxed_in": "r²SCAN", "starting_structure": "a calculated one from the Alexandria database"}, "values": {"mean_charges_e": {"K": 0.84, "U": 2.97, "Ti": 2.37, "O": -1.17}, "mean_basin_volumes_Å3": {"K": 16.2, "U": 13.9, "Ti": 7.0, "O": 13.5}}, "ground_state": {"method": "r²SCAN", "program": "our DFT code", "energy_above_hull_meV_per_atom": 20, "magnetic_order": "none"}, "run_times": {"this_property": ["Our DFT code, r²SCAN single point with Bader charges (10 atoms, 7×7×7 k-mesh): 11 s on 4 vCPUs (Intel Xeon)."]}}